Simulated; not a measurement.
{"formula": "BaCaCdSe3", "space_group": "Cmcm", "property": "band gap", "method": {"name": "HSE06, without phonons or spin–orbit coupling, but for the values that name the coupling", "program": "dft", "known_error": "In our tests on 150 semiconductors to which it gave 1 to 4 eV, HSE06 missed the measured gap by 0.3 eV on average, and was up to about 1 eV too narrow in ionic ones."}, "notes": ["The change that spin–orbit coupling makes to the gap is from HSE06 made self-consistent with it.", "In our tests on 16 gaps under 4 eV, HSE06 with the coupling was 0.2 eV narrower than measured on average, and it can be 1 eV narrower in an ionic crystal."], "structure": {"cell": {"a": 4.349, "b": 14.299, "c": 10.944}, "sites": [["Ba", "4c", 0, 0.2478, 0.25], ["Ca", "4a", 0, 0, 0], ["Cd", "4c", 0, 0.5282, 0.25], ["Se", "4c", 0, 0.9198, 0.25], ["Se", "8f", 0, 0.3621, 0.5602]], "relaxed_in": "r²SCAN+rVV10", "starting_structure": "a calculated one from the Open Quantum Materials Database"}, "values": {"band_gap_eV": 2.74, "gap_type": "direct", "valence_top_at": "Γ", "conduction_bottom_at": "Γ", "least_direct_gap_eV": 2.74, "band_gap_with_spin_orbit_eV": 2.62, "least_direct_gap_with_spin_orbit_eV": 2.62}, "ground_state": {"method": "r²SCAN+rVV10", "program": "dft", "energy_above_hull_meV_per_atom": 40, "band_gap_eV": 2.33, "magnetic_order": "none"}, "run_times": {"this_property": ["HSE06 single point (12 atoms, 48 k-points): 50 s on 16 vCPUs (Intel Xeon).", "r²SCAN+SOC single point with band energies (12 atoms, 24 k-points, with a search for the band edges over many further k-points): 21 s on 16 vCPUs (Intel Xeon).", "HSE06 single point with band energies (12 atoms, 12 k-points, bands at 2 k-points): 19 s on 16 vCPUs (Intel Xeon).", "HSE06+SOC single point (12 atoms, 12 k-points): 81 s on 16 vCPUs (Intel Xeon).", "r²SCAN single point, 2 runs (12 atoms): 24 s (48 k-points) and 29 s (108 k-points) on 4 vCPUs (Intel Xeon).", "r²SCAN single point with band energies (12 atoms, 48 k-points, bands at 52 k-points): 13 s on 16 vCPUs (Intel Xeon).", "r²SCAN single point with band energies (12 atoms, 48 k-points, bands at 4 k-points): 26 s on 4 vCPUs (Intel Xeon).", "Together these used 54 vCPU-minutes."]}}